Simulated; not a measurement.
{"material": "amorphous La₂Si₂O₇", "defect": "Ni in place of Si", "method": "These results are calculated by density functional theory, in the hybrid HSE06 unless a key names another functional. The film is modelled by 6 periodic cells, with no surface, which were chosen from 8 for a low energy, a wide gap and few dangling bonds. First the learned potential PET-MAD-S 1.6 quenched them from the melt at about 70 K/ps, with springs to keep hot anions from pairing. r²SCAN then aged each by keeping whichever of over 100 local disturbances lowered it, and r²SCAN+rVV10 relaxed it to zero stress. Plain r²SCAN then relaxed its atoms once more. Each site is a random Si atom of a cell. The film only relaxes about the defect, and isn't melted or annealed with it, so an impurity that was there during growth may be bonded otherwise. Our plane-wave PAW DFT code relaxed each charge at fixed volume and spin, first in r²SCAN (500 eV) from distorted starts and from the neighbouring charges' structures, and then in HSE06 (450 eV) from the best of those, and at some sites also from the bond that two holes make in the cell with nothing added, at Γ. Spin–orbit coupling and zero-point motion are left out. Charged cells have Kumagai and Oba's correction, and vertical levels that of Gake et al., both in our own code, with the film's dielectric constants from perturbation theory in r²SCAN, at Γ in one to three of its cells. A carrier that is trapped away from the defect gets a point charge of its own, even in a neutral cell. Where such a neutral has one pair and no spin, the defect's point charge is shifted by the dipole of the ions' moves. With a distant carrier the correction is rough, and can be off by more than the error stated below.", "known_error": "In our tests, mostly on vacancies, H and main-group guests in oxides and nitrides, a site's thermodynamic level in HSE06 moved by 0.05 eV in VASP at the same structures (root mean square), by 0.2 in a cell four times as large, and by 0.2 with 60% more starts, which moved a mean of six sites by 0.1. Most hardly moved, and a few by 1 eV or more. Those starts moved HSE06's vertical levels by 0.4 eV, and formation energies in both HSE06 and r²SCAN by 0.2, apart from two sites in Si₃N₄. Where we compared them, HSE06's gaps of such cells lay from about 1.5 eV under measured ones (SiO₂ and AlN) to about 1 over (Nb₂O₅), so whether a level near an edge is in a real film's gap isn't settled.", "check_against_measurements": "In HSE06, eleven vertical levels in amorphous oxides were 0.9 eV from measured absorption, photoemission and detrapping energies (root mean square), which misses our bar of 0.6, though an absorption also has the attraction that these leave out. The error in a change was 1.2 eV, against 2.1 for predicting none. HSE06's thermodynamic levels in two silicate glasses failed against redox potentials in melts: under 80% of pairs were in order, and changes were worse than predicting none. A melt compensates each charge and these cells don't, and the errors follow the defect's charge, by about 1 eV for each unit.", "definitions": "A level is the Fermi level at which two relaxed charges are equal in energy, whatever barrier lies between them. A vertical level keeps the atoms of its first charge, and has no attraction between electron and hole. Each method's edges are its own highest filled and lowest empty levels of the same cell with nothing added. They can be tail states, and they and the film's own traps can lie on the miscoordinated atoms that a fast quench leaves. U is the level at which a charge gains an electron less that at which it loses one. It is given only at sites where every carrier is on or beside the defect, and the spin on the Ni changes in both steps with no bond between anions made or broken, so its mean needn't be the difference of the mean levels. A carrier counts as spread if under about half of it lies in a sphere of 15 atoms' volume. So small a cell can't hold a shallow, hydrogen-like state. A state with no unpaired electron is spin-restricted. Each method has its own state of each charge, which is the lowest that it found before any correction, except that one with a spread carrier has to be 0.7 eV lower to count, and one with a carrier trapped elsewhere 0.5 eV. Charges that weren't tried can be lower, as the film itself can trap further carriers. A bond is any contact within 0.45 Å of the covalent radii's sum that no third atom bridges at over 80°. But two cations, or two anions, that have two N or O neighbours in common count as bonded only if they share a filled orbital near the gap. Formation energies have the Fermi level at the method's own valence edge, and exchange atoms with fcc Ni and Si. They leave out what the glass itself gained, where undoing the defect shows a gain. If the Ni held all the change, its formal valence would be the charge plus 4. An atom's spin or share is that in its Voronoi cell. Where a state lists contacts between the film's cations, two that have an N or O neighbour in common appear only if they share a filled orbital near the gap. A real bond can be missing from that list.", "charges_tried": ["+1", "0", "−1", "−2", "−3"], "site": "4 of 6", "place_angstrom": [1.73, 1.4, 1.53], "bonds_of_the_Si_that_was_there_in_r2scan": "O at 1.59, O at 1.59, O at 1.64, O at 1.66 Å", "the_host_cells_atoms_by_number_of_bonds_in_r2scan": {"La": {"7": 9, "8": 11}, "O": {"2": 6, "3": 37, "4": 27}, "Si": {"4": 20}}, "structure_before_relaxing_made_from_the_r2scan_host": {"lattice_angstrom": [[11.594, 0.433, 0.045], [0.423, 11.785, 0.27], [0.039, 0.266, 11.547]], "positions_angstrom": {"La1": [11.69, 1.93, 10.13], "La2": [5.4, 6.69, 3.81], "La3": [5.54, 3.78, 9.03], "La4": [1.68, 7.11, 2.46], "La5": [2.42, 5.55, 10.55], "La6": [10.77, 10.12, 4.49], "La7": [8.14, 5.8, 6.64], "La8": [7.86, 1.91, 0.59], "La9": [6.94, 9.87, 1.71], "La10": [2.31, 8.51, 5.87], "La11": [8.22, 9.17, 9.61], "La12": [11.23, 7.42, 8.13], "La13": [4.3, 11.31, -0.35], "La14": [8.88, 5.69, 10.52], "La15": [5.72, 9.76, 6.34], "La16": [11.24, 1.86, 6.17], "La17": [9.52, 6.13, 2.95], "La18": [7.69, 0.69, 6.08], "La19": [2.5, 3.75, 3.77], "La20": [3.79, 1.37, 6.9], "O21": [11.83, 5.57, 4.06], "O22": [1.17, 5.06, 8.59], "O23": [5.04, 6.18, 0.65], "O24": [7.42, 1.89, 9.53], "O25": [5.51, 12.78, 9.32], "O26": [6.96, 2.61, 4.5], "O27": [6.04, 2.8, 6.89], "O28": [5.96, 5.86, 8.06], "O29": [0.39, 9.15, 11.38], "O30": [3.55, 8.46, 3.29], "O31": [6.94, 7.68, 5.48], "O32": [5.33, 1.5, 0.43], "O33": [8.02, 8.3, 3.1], "O34": [1.81, 0.94, 11.66], "O35": [9.4, 1.95, 4.73], "O36": [0.67, 3.67, 10.91], "O37": [2.05, 1.39, 5.09], "O38": [5.17, 3.83, 1.8], "O39": [0.91, 8.43, 4.11], "O40": [6.08, 4.99, 5.26], "O41": [8.93, 7.01, 8.53], "O42": [1.37, 4.0, 6.07], "O43": [10.89, 7.77, 1.8], "O44": [10.59, 5.49, 6.58], "O45": [0.71, 11.15, 8.43], "O46": [10.34, 11.55, 6.72], "O47": [8.82, 4.54, 4.57], "O48": [3.11, 2.29, 1.72], "O49": [8.54, 3.02, 2.39], "O50": [0.53, 2.5, 1.81], "O51": [6.31, 8.57, 8.31], "O52": [4.29, 7.69, 7.0], "O53": [1.46, 4.9, 1.29], "O54": [5.73, 9.53, 3.85], "O55": [9.49, 2.04, 7.83], "O56": [4.49, 10.74, 1.95], "O57": [4.0, 3.8, 10.99], "O58": [3.32, 5.77, 3.69], "O59": [3.26, 3.56, 8.01], "O60": [9.45, 9.68, 0.51], "O61": [6.91, 4.52, 11.41], "O62": [11.02, 10.83, 2.35], "O63": [8.01, 4.22, 8.55], "O64": [0.96, 11.17, 5.2], "O65": [8.16, 10.04, 5.28], "O66": [7.0, 11.34, 10.95], "O67": [2.44, 0.51, 9.03], "O68": [9.53, 3.19, 10.31], "O69": [7.12, 7.39, 10.9], "O70": [3.52, 10.73, 4.56], "O71": [10.12, 7.74, 10.82], "O72": [5.87, 11.94, 6.24], "O73": [5.31, 8.88, 0.04], "O74": [7.66, 11.35, 8.43], "O75": [1.63, 0.33, 2.7], "O76": [1.45, 7.59, 9.46], "O77": [4.32, 2.97, 4.97], "O78": [2.56, 7.76, 11.76], "O79": [3.18, 10.48, 7.41], "O80": [0.26, 9.03, 6.87], "O81": [9.88, 0.77, 11.46], "O82": [1.09, 6.57, 6.18], "O83": [2.54, 9.91, 10.04], "O84": [10.27, 9.83, 8.85], "O85": [8.49, 11.58, 1.96], "O86": [7.05, 5.7, 2.22], "O87": [4.61, 7.21, 9.77], "O88": [10.37, 4.9, 1.03], "O89": [0.79, 2.45, 7.99], "O90": [9.53, 7.72, 5.08], "Si91": [0.27, 3.86, 0.87], "Si92": [10.62, 8.49, 0.39], "Si93": [7.01, 12.23, 9.6], "Si94": [9.93, 11.14, 1.26], "Si95": [1.67, 3.8, 7.73], "Si96": [8.14, 8.49, 4.73], "Si97": [11.13, 10.62, 7.77], "Si98": [1.75, 8.6, 10.66], "Si99": [2.35, 10.9, 8.71], "Si100": [4.25, 9.9, 3.3], "Si101": [8.48, 3.08, 3.99], "Si102": [5.8, 3.42, 5.39], "Si103": [5.27, 7.3, 8.23], "Si104": [6.13, 5.0, 1.11], "Si105": [5.52, 7.63, 11.11], "Si106": [1.83, 0.02, 4.26], "Si107": [8.7, 2.83, 8.96], "Si108": [11.91, 5.7, 5.68], "Si109": [4.41, 2.76, 0.8], "Ni110": [1.73, 1.4, 1.53]}}, "gap_in_hse06_ev": 5.71, "gap_in_r2scan_ev": 4.49, "levels": [{"charges": "+1/0", "above_valence_edge_in_hse06_ev": 2.37, "below_conduction_edge_in_hse06_ev": 3.34, "above_valence_edge_in_r2scan_ev": 1.12, "notes_on_hse06": ["Here a carrier lies mainly on the film's atoms beyond the defect's first neighbours at charge +1, in a trap that the film has anyway or that the defect made."]}, {"charges": "0/−1", "above_valence_edge_in_hse06_ev": 0.89, "below_conduction_edge_in_hse06_ev": 4.83, "above_valence_edge_in_r2scan_ev": 0.39, "notes_on_hse06": ["Here the spin changes on the atoms beside the Ni, and hardly on the Ni itself."]}, {"charges": "−1/−2", "above_valence_edge_in_hse06_ev": 2.23, "below_conduction_edge_in_hse06_ev": 3.49, "above_valence_edge_in_r2scan_ev": 1.97}, {"charges": "−2/−3", "above_valence_edge_in_hse06_ev": 4.88, "below_conduction_edge_in_hse06_ev": 0.84, "above_valence_edge_in_r2scan_ev": 3.96}, {"charges": "+1/−1", "above_valence_edge_in_hse06_ev": 1.63, "below_conduction_edge_in_hse06_ev": 4.08, "above_valence_edge_in_r2scan_ev": 0.75, "notes_on_hse06": ["Here a carrier lies mainly on the film's atoms beyond the defect's first neighbours at charge +1, in a trap that the film has anyway or that the defect made."]}], "vertical_levels": [{"from_charge": "0", "to_charge": "−1", "above_valence_edge_in_hse06_ev": 2.4, "below_conduction_edge_in_hse06_ev": 3.31}, {"from_charge": "−1", "to_charge": "−2", "above_valence_edge_in_hse06_ev": 4.02, "below_conduction_edge_in_hse06_ev": 1.69}, {"from_charge": "−2", "to_charge": "−1", "above_valence_edge_in_hse06_ev": 0.52, "below_conduction_edge_in_hse06_ev": 5.2}, {"from_charge": "−2", "to_charge": "−3", "above_valence_edge_in_hse06_ev": 6.4, "below_conduction_edge_in_hse06_ev": -0.69, "notes_on_hse06": ["Here it lies within the conduction band."]}, {"from_charge": "−3", "to_charge": "−2", "above_valence_edge_in_hse06_ev": 2.92, "below_conduction_edge_in_hse06_ev": 2.8}], "u_by_charge_in_hse06_ev": {"−2": 2.65}, "states_in_hse06": [{"charge": "+1", "unpaired_electrons": 1, "carriers": "some trapped elsewhere in the film", "lowest_of_the_charges_tried_at_fermi_levels": "below 1.63 eV", "formation_energy_in_r2scan_ev": 6.86, "correction_included_in_hse06_ev": 0.16, "bonds_of_the_added_Ni": "O at 1.78, O at 1.79, O at 1.89, O at 1.91, O at 1.99 Å", "new_bonds_between_anions": ["O30–O39 at 1.45 Å"], "atoms_with_most_spin": [{"atom": "Ni110", "spin": 0.94}], "trapped_pairs": [{"what": "two holes, in a new bond", "mainly_on": [{"atom": "O30", "from_the_added_atom_angstrom": 4.3, "bonds": "O at 1.45, Si at 1.70, La at 2.47 Å"}, {"atom": "O39", "from_the_added_atom_angstrom": 5.1, "bonds": "O at 1.45, La at 2.43, La at 2.44, La at 2.79 Å"}]}], "other_minima": [{"uncorrected_energy_over_this_in_hse06_ev": 1.45, "unpaired_electrons": 1}, {"uncorrected_energy_over_this_in_hse06_ev": 1.45, "unpaired_electrons": 3}, {"uncorrected_energy_over_this_in_hse06_ev": 1.46, "unpaired_electrons": 3}, {"uncorrected_energy_over_this_in_hse06_ev": 1.48, "unpaired_electrons": 1}, {"uncorrected_energy_over_this_in_hse06_ev": 1.94, "unpaired_electrons": 5}, {"uncorrected_energy_over_this_in_hse06_ev": 2.3, "unpaired_electrons": 3, "carriers": "on or beside the defect"}, {"uncorrected_energy_over_this_in_hse06_ev": 2.36, "unpaired_electrons": 1, "carriers": "on or beside the defect"}, {"uncorrected_energy_over_this_in_hse06_ev": 2.56, "unpaired_electrons": 5}], "unpaired_electrons_tried_in_either_method": [1, 3, 5], "starts": {"HSE06": 10, "r²SCAN": 26}, "largest_force_ev_per_angstrom": 0.015, "relaxed_positions_of_atoms_that_moved_over_0.15_angstrom": {"La1": [11.69, 1.69, 10.09], "La6": [10.66, 10.57, 4.51], "La7": [8.06, 5.74, 6.81], "La8": [7.82, 1.75, 0.41], "La9": [6.84, 9.97, 1.62], "La10": [2.45, 8.54, 6.15], "La13": [4.16, 11.57, -0.2], "La15": [5.76, 9.71, 6.56], "La16": [10.99, 2.32, 5.86], "La17": [9.61, 6.01, 3.14], "O21": [11.97, 5.87, 4.03], "O22": [0.89, 4.96, 8.76], "O23": [5.34, 6.25, 0.93], "O24": [7.42, 1.82, 9.33], "O29": [0.47, 9.02, 11.47], "O30": [2.42, 9.39, 2.87], "O31": [7.15, 7.69, 5.62], "O32": [5.22, 1.61, 0.4], "O33": [7.29, 8.42, 3.21], "O34": [1.78, 0.8, 11.58], "O35": [9.2, 1.33, 4.43], "O36": [0.62, 3.09, 11.53], "O37": [1.96, 1.73, 5.05], "O38": [5.29, 3.87, 1.88], "O39": [1.54, 8.96, 3.93], "O40": [6.26, 4.97, 5.25], "O42": [1.12, 4.11, 6.14], "O44": [10.44, 5.92, 6.28], "O45": [0.75, 10.98, 8.58], "O46": [10.31, 11.74, 6.9], "O47": [9.33, 3.93, 4.51], "O48": [3.05, 2.68, 1.64], "O49": [8.4, 2.76, 2.26], "O50": [0.5, 2.98, 2.46], "O51": [6.37, 8.45, 8.45], "O52": [4.25, 7.7, 7.29], "O53": [1.28, 5.1, 1.02], "O54": [4.5, 8.9, 4.46], "O55": [9.15, 2.43, 7.38], "O56": [4.69, 10.61, 2.33], "O57": [4.13, 4.05, 11.0], "O58": [3.32, 6.03, 3.53], "O59": [3.04, 3.57, 8.05], "O61": [7.07, 4.5, 11.53], "O62": [11.02, 10.67, 2.33], "O63": [7.87, 4.3, 8.73], "O64": [0.7, 11.69, 5.03], "O65": [7.98, 10.17, 5.22], "O66": [7.06, 11.49, 11.01], "O68": [9.6, 3.04, 10.08], "O69": [7.28, 7.34, 10.96], "O70": [3.29, 11.06, 4.73], "O71": [10.23, 7.68, 10.74], "O73": [5.46, 8.86, 0.05], "O74": [7.47, 11.19, 8.44], "O75": [1.76, 0.52, 2.58], "O76": [1.56, 7.67, 9.39], "O80": [0.21, 9.18, 6.67], "O82": [1.15, 6.68, 6.25], "O83": [2.62, 9.95, 10.18], "O86": [7.31, 5.57, 2.41], "O87": [4.74, 7.05, 9.97], "O89": [0.57, 2.41, 7.93], "O90": [9.58, 8.18, 4.47], "Si91": [0.17, 3.91, 1.14], "Si95": [1.44, 3.78, 7.79], "Si96": [8.06, 8.64, 4.64], "Si100": [3.82, 10.07, 3.54], "Si101": [8.52, 2.7, 3.83], "Si103": [5.3, 7.23, 8.41], "Si104": [6.35, 4.96, 1.27], "Si105": [5.69, 7.57, 11.25], "Si106": [1.68, 0.4, 4.15], "Si107": [8.63, 2.87, 8.81], "Si108": [11.92, 5.91, 5.64], "Si109": [4.41, 2.94, 0.83], "Ni110": [1.34, 1.71, 1.33]}}, {"charge": "0", "unpaired_electrons": 2, "carriers": "on or beside the defect", "formation_energy_in_r2scan_ev": 7.98, "bonds_of_the_added_Ni": "O at 1.79, O at 1.79, O at 1.85, O at 1.88, O at 1.99 Å", "atoms_with_most_spin": [{"atom": "Ni110", "spin": 0.96}, {"atom": "O34", "spin": 0.88, "from_the_added_atom_angstrom": 1.8, "bonds": "Ni at 1.79, La at 2.55, La at 2.61 Å"}, {"atom": "O48", "spin": 0.11, "from_the_added_atom_angstrom": 2.0, "bonds": "Si at 1.61, Ni at 1.99, La at 2.45 Å"}], "other_minima": [{"uncorrected_energy_over_this_in_hse06_ev": -0.45, "unpaired_electrons": 2, "carriers": "some trapped elsewhere in the film"}, {"uncorrected_energy_over_this_in_hse06_ev": 0.01, "unpaired_electrons": 4, "carriers": "some trapped elsewhere in the film"}, {"uncorrected_energy_over_this_in_hse06_ev": 0.41, "unpaired_electrons": 0}, {"uncorrected_energy_over_this_in_hse06_ev": 0.5, "unpaired_electrons": 4}], "unpaired_electrons_tried_in_either_method": [0, 2, 4], "starts": {"HSE06": 5, "r²SCAN": 31}, "largest_force_ev_per_angstrom": 0.034, "relaxed_positions_of_atoms_that_moved_over_0.15_angstrom": {"La1": [11.46, 1.75, 10.02], "La5": [2.57, 5.67, 10.6], "La19": [2.5, 3.58, 3.73], "O21": [11.91, 5.7, 4.1], "O22": [1.15, 4.92, 8.8], "O34": [1.68, 0.57, 11.7], "O36": [0.62, 2.96, 11.53], "O48": [3.03, 2.47, 1.61], "O50": [0.46, 2.89, 2.4], "O53": [1.31, 5.02, 1.02], "O55": [9.63, 1.97, 8.02], "O58": [3.35, 5.65, 3.54], "O67": [2.39, 0.52, 9.18], "O82": [1.21, 6.57, 6.29], "Si91": [0.17, 3.87, 1.09], "Ni110": [1.27, 1.59, 1.34]}}, {"charge": "−1", "unpaired_electrons": 1, "carriers": "on or beside the defect", "lowest_of_the_charges_tried_at_fermi_levels": "above 1.63 eV and below 2.23 eV", "formation_energy_in_r2scan_ev": 8.37, "correction_included_in_hse06_ev": 0.11, "bonds_of_the_added_Ni": "O at 1.80, O at 1.80, O at 1.89, O at 1.89, O at 2.00 Å", "atoms_with_most_spin": [{"atom": "Ni110", "spin": 0.94}], "other_minima": [{"uncorrected_energy_over_this_in_hse06_ev": 0.26, "unpaired_electrons": 3}], "unpaired_electrons_tried_in_either_method": [1, 3], "starts": {"HSE06": 2, "r²SCAN": 27}, "largest_force_ev_per_angstrom": 0.023, "relaxed_positions_of_atoms_that_moved_over_0.15_angstrom": {"La1": [11.65, 1.69, 10.14], "La2": [5.35, 6.56, 3.76], "La5": [2.53, 5.67, 10.59], "La13": [4.2, 11.53, -0.26], "La19": [2.45, 3.59, 3.78], "O21": [11.9, 5.71, 4.12], "O22": [1.08, 4.94, 8.82], "O30": [3.59, 8.39, 3.43], "O34": [1.76, 0.78, 11.57], "O36": [0.63, 3.06, 11.53], "O38": [5.31, 3.88, 1.77], "O48": [3.04, 2.65, 1.64], "O50": [0.45, 2.97, 2.41], "O53": [1.26, 5.11, 1.01], "O56": [4.43, 10.55, 1.88], "O57": [4.13, 3.96, 10.95], "O58": [3.31, 5.67, 3.56], "O66": [7.03, 11.48, 11.03], "O69": [7.2, 7.27, 10.76], "O73": [5.54, 8.86, -0.06], "O75": [1.66, 0.49, 2.64], "O82": [1.21, 6.55, 6.32], "Si91": [0.16, 3.93, 1.11], "Ni110": [1.32, 1.68, 1.33]}}, {"charge": "−2", "unpaired_electrons": 2, "carriers": "on or beside the defect", "lowest_of_the_charges_tried_at_fermi_levels": "above 2.23 eV and below 4.88 eV", "formation_energy_in_r2scan_ev": 10.34, "correction_included_in_hse06_ev": 0.52, "bonds_of_the_added_Ni": "O at 1.88, O at 1.92, O at 1.94, O at 1.96 Å", "atoms_with_most_spin": [{"atom": "Ni110", "spin": 1.77}], "other_minima": [{"uncorrected_energy_over_this_in_hse06_ev": 0.1, "unpaired_electrons": 2}], "unpaired_electrons_tried_in_either_method": [0, 2], "starts": {"HSE06": 2, "r²SCAN": 22}, "largest_force_ev_per_angstrom": 0.013, "relaxed_positions_of_atoms_that_moved_over_0.15_angstrom": {"La3": [5.6, 3.6, 9.07], "La4": [1.72, 7.42, 2.26], "La6": [10.9, 10.04, 4.55], "La8": [7.89, 2.03, 0.73], "La9": [6.98, 9.89, 1.53], "La10": [2.34, 8.06, 5.98], "La12": [11.28, 7.21, 8.24], "La13": [4.14, 11.27, -0.23], "La15": [5.52, 9.58, 6.31], "La16": [11.17, 1.91, 6.4], "La18": [7.58, 0.51, 5.96], "La19": [2.44, 3.85, 3.56], "O21": [11.64, 5.27, 4.1], "O22": [1.61, 5.21, 8.35], "O23": [5.11, 6.32, 0.74], "O26": [6.81, 2.61, 4.4], "O28": [6.09, 5.76, 8.23], "O30": [4.41, 8.96, 4.22], "O32": [5.42, 1.67, 0.39], "O33": [7.56, 8.29, 3.13], "O34": [1.84, 0.66, 11.5], "O35": [9.2, 2.13, 5.13], "O36": [0.02, 5.13, 10.46], "O37": [1.9, 1.06, 5.73], "O39": [1.2, 8.54, 4.15], "O40": [5.93, 4.94, 5.33], "O44": [10.51, 5.15, 6.66], "O45": [0.77, 11.04, 8.33], "O47": [8.59, 4.65, 4.61], "O48": [3.15, 2.54, 1.66], "O49": [8.7, 2.95, 2.59], "O50": [0.36, 2.69, 0.4], "O52": [4.34, 7.41, 7.08], "O53": [1.29, 5.02, 1.19], "O54": [5.06, 10.8, 2.31], "O55": [9.82, 1.87, 8.33], "O56": [2.93, 9.4, 2.0], "O57": [4.08, 3.94, 10.94], "O58": [3.22, 6.1, 3.64], "O59": [3.41, 3.42, 7.93], "O63": [8.1, 4.04, 8.48], "O64": [0.53, 11.54, 4.89], "O65": [7.98, 10.03, 5.19], "O67": [2.6, 0.35, 8.8], "O68": [9.45, 3.28, 10.53], "O69": [7.12, 7.58, 10.94], "O70": [3.08, 11.21, 4.02], "O71": [9.93, 7.87, 10.9], "O72": [5.81, 11.74, 6.17], "O75": [1.27, 1.72, 3.33], "O76": [1.46, 7.7, 9.31], "O78": [2.6, 7.69, 11.57], "O79": [3.16, 10.08, 7.36], "O82": [0.75, 6.43, 6.08], "O84": [10.37, 9.7, 8.85], "O88": [10.14, 5.03, 1.06], "O89": [0.86, 2.59, 8.22], "O90": [9.47, 7.8, 4.87], "Si91": [0.03, 4.29, 0.44], "Si95": [1.84, 3.77, 7.7], "Si99": [2.39, 10.75, 8.6], "Si100": [3.84, 10.07, 3.11], "Si101": [8.38, 3.12, 4.14], "Si103": [5.36, 7.19, 8.3], "Si106": [1.52, 0.43, 4.28], "Si107": [8.8, 2.76, 9.15], "Si108": [11.77, 5.43, 5.7], "Ni110": [1.53, 1.51, 1.44]}}, {"charge": "−3", "unpaired_electrons": 1, "carriers": "on or beside the defect", "lowest_of_the_charges_tried_at_fermi_levels": "above 4.88 eV", "formation_energy_in_r2scan_ev": 14.3, "correction_included_in_hse06_ev": 1.14, "bonds_of_the_added_Ni": "O at 1.84, O at 1.92, O at 2.00 Å", "atoms_with_most_spin": [{"atom": "Ni110", "spin": 0.96}], "other_minima": [{"uncorrected_energy_over_this_in_hse06_ev": 0.29, "unpaired_electrons": 1}, {"uncorrected_energy_over_this_in_hse06_ev": 1.0, "unpaired_electrons": 3, "carriers": "some trapped elsewhere in the film"}], "unpaired_electrons_tried_in_either_method": [1, 3], "starts": {"HSE06": 3, "r²SCAN": 28}, "largest_force_ev_per_angstrom": 0.024, "relaxed_positions_of_atoms_that_moved_over_0.15_angstrom": {"La1": [11.7, 1.97, 10.34], "La2": [5.44, 6.51, 3.78], "La3": [5.64, 3.61, 9.07], "La4": [1.77, 7.39, 2.25], "La6": [10.92, 9.97, 4.56], "La8": [7.9, 2.14, 0.78], "La9": [7.06, 9.96, 1.54], "La10": [2.34, 8.1, 6.03], "La12": [11.3, 7.19, 8.24], "La13": [3.99, 11.16, -0.01], "La14": [8.85, 5.84, 10.54], "La15": [5.5, 9.56, 6.23], "La16": [11.22, 1.8, 6.45], "La18": [7.6, 0.5, 5.97], "La19": [2.42, 3.74, 3.53], "La20": [3.89, 1.24, 7.01], "O21": [11.64, 5.25, 4.12], "O22": [1.5, 5.07, 8.44], "O24": [7.53, 1.87, 9.72], "O25": [5.62, 12.87, 9.44], "O27": [6.02, 2.64, 6.82], "O28": [6.11, 5.8, 8.24], "O29": [0.37, 8.88, 11.37], "O30": [4.43, 8.78, 4.16], "O32": [5.48, 1.65, 0.48], "O33": [7.64, 8.31, 3.1], "O34": [1.65, 0.45, 11.52], "O35": [9.24, 2.15, 5.18], "O36": [-0.17, 5.72, 10.48], "O37": [1.97, 0.99, 5.83], "O38": [5.28, 3.97, 1.79], "O39": [1.23, 8.5, 4.15], "O40": [5.93, 4.91, 5.35], "O42": [1.37, 3.83, 6.07], "O43": [10.84, 7.95, 2.0], "O44": [10.53, 5.23, 6.68], "O45": [0.79, 11.0, 8.33], "O46": [10.25, 11.41, 6.82], "O47": [8.59, 4.68, 4.64], "O48": [3.16, 2.57, 1.63], "O49": [8.78, 3.03, 2.64], "O50": [0.7, 3.2, -0.28], "O52": [4.34, 7.37, 7.02], "O53": [1.21, 5.2, 1.19], "O54": [5.14, 10.75, 2.44], "O55": [9.85, 1.89, 8.37], "O56": [2.95, 9.49, 1.98], "O57": [4.16, 3.92, 10.95], "O58": [3.25, 5.99, 3.54], "O59": [3.42, 3.44, 7.93], "O60": [9.61, 9.98, 0.71], "O62": [11.06, 11.05, 2.6], "O63": [8.1, 4.03, 8.44], "O64": [0.64, 11.4, 5.03], "O65": [7.99, 10.0, 5.19], "O66": [7.15, 11.21, 10.92], "O67": [2.66, 0.29, 8.87], "O68": [9.46, 3.39, 10.52], "O69": [7.02, 7.53, 10.8], "O70": [3.21, 11.0, 4.28], "O71": [9.55, 8.02, 11.21], "O72": [5.85, 11.71, 6.2], "O75": [1.44, 1.54, 3.4], "O76": [1.57, 7.67, 9.2], "O78": [2.61, 7.65, 11.55], "O79": [3.19, 10.05, 7.42], "O81": [9.9, 1.04, 11.74], "O82": [0.87, 6.38, 6.1], "O84": [10.38, 9.67, 8.91], "O85": [8.49, 11.76, 2.13], "O86": [7.19, 5.73, 2.11], "O88": [10.16, 4.96, 1.02], "O89": [0.91, 2.46, 8.18], "O90": [9.47, 7.75, 4.9], "Si91": [0.02, 4.55, 0.28], "Si92": [10.51, 8.61, 0.56], "Si94": [9.98, 11.39, 1.51], "Si95": [1.83, 3.69, 7.7], "Si99": [2.42, 10.73, 8.65], "Si100": [3.89, 10.0, 3.16], "Si101": [8.42, 3.14, 4.18], "Si102": [5.68, 3.32, 5.36], "Si106": [1.63, 0.3, 4.4], "Si107": [8.82, 2.8, 9.17], "Si108": [11.8, 5.42, 5.71], "Ni110": [1.79, 1.11, 1.56]}}]}